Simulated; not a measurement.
{"formula": "Hf2ON2", "space_group": "P2_1/c", "property": "relaxed structure and formation energy", "method": {"name": "r²SCAN", "program": "dft", "known_error": "On compounds other than oxides and halides in our tests, it missed measured formation enthalpies by 0.06 eV per atom and volumes by 1.6% on average. Its competing phases and elements may have used any of our builds. Put on one zero, their energies agreed within 0.13 meV per atom in nine of ten, but about one magnetic run in fifty ended in another state."}, "notes": ["A learned potential took the relaxation's first steps, and DFT finished it. No distortion of lower symmetry was looked for, except any that an order of spins or orbitals brings, so the crystal may be unstable against one.", "The values with spin–orbit coupling rest on a further run, with no atom moved. All the others leave it out.", "The hull is built from a list of measured and predicted phases of these elements, in the same method. Most of those were relaxed by a learned potential and then loosely by DFT, which in a few left the potential's cell as it was.", "In our tests the cohesive energies of 22 transition metals missed by 0.4 eV per atom on average, and a compound carries its elements' errors in proportion.", "A label such as Hf1 counts that element's sites, in the structure's order.", "The formation energy is relative to hcp Hf, O₂ molecules and N₂ molecules.", "The gap in r²SCAN is typically 20 to 30% too narrow, by our tests."], "values": {"formation_energy_eV_per_atom": -2.376, "energy_above_hull_meV_per_atom": 94, "cohesive_energy_eV_per_atom": 7.4, "band_gap_eV": 2.58, "gap_is_direct": true, "least_direct_gap_eV": 2.58, "density_g_per_cm3": 11.43, "volume_Å3_per_atom": 11.65, "magnetic_order": "none", "formation_energy_with_spin_orbit_eV_per_atom": -2.371, "band_gap_with_spin_orbit_eV": 2.58, "least_direct_gap_with_spin_orbit_eV": 2.58, "dimensions_of_bonding": 3, "is_polar": false, "nearest_neighbours_Å": {"Hf–N": 2.04, "Hf–O": 2.09}, "neighbours": {"Hf1": "5 N (4 at 2.04 to 2.32 and 1 at 2.68 Å) and 2 O at 2.09 and 2.47 Å", "Hf2": "5 N (1 at 2.08, 1 at 2.19 and 3 at 2.43 Å) and 2 O at 2.09 and 2.10 Å", "O": "4 Hf (2 at 2.09, 1 at 2.10 and 1 at 2.47 Å)", "N1": "6 Hf at 2.26 to 2.68 Å", "N2": "4 Hf at 2.04 to 2.19 Å"}, "shortest_distances_of_other_pairs_Å": {"Hf–Hf": 3.28}, "lowest_mixture_of_other_formulas": [{"formula": "Hf3O3N2", "space_group": "Cmc2_1", "share_of_atoms": 0.533, "formation_energy_eV_per_atom": -2.988, "structure_is_from": "our own calculations"}, {"formula": "Hf3N4", "space_group": "Pnma", "share_of_atoms": 0.467, "formation_energy_eV_per_atom": -1.873, "structure_is_from": "the Materials Project"}], "energy_above_that_mixture_meV_per_atom": 91}, "structure": {"cell": {"a": 5.815, "b": 6.657, "c": 6.022, "beta": 91.88}, "sites": [["Hf", "4e", 0.2313, 0.1304, 0.3913], ["Hf", "4e", 0.2553, 0.6217, 0.4178], ["O", "4e", 0.3451, 0.6134, 0.0838], ["N", "4e", 0.0101, 0.6271, 0.7372], ["N", "4e", 0.3688, 0.1355, 0.0847]], "relaxed_in": "r²SCAN", "before_relaxation": {"source": "a calculated one from the Materials Project", "space_group": "P2_1/c", "cell": {"a": 5.831, "b": 6.782, "c": 5.919, "beta": 90.27}, "sites": [["Hf", "4e", 0.2302, 0.1328, 0.4074], ["Hf", "4e", 0.2543, 0.6186, 0.4222], ["O", "4e", 0.3468, 0.6171, 0.0806], ["N", "4e", 0.0037, 0.6266, 0.7413], ["N", "4e", 0.3682, 0.1327, 0.0874]]}}, "notes_on_the_results": {"notes": ["Through its 2 O and 5 N, each Hf shares edges with 12 Hf, and corners with 3 Hf.", "The crystal lies 94 meV per atom above another structure of this formula, one from the Materials Project in space group P1. That structure has a formation energy of −2.470 eV per atom and 12.7 Å³ per atom, and is listed with 40 atoms in its primitive cell. On its own mesh of k-points, that structure's gap is 2.4 eV in r²SCAN.", "No moments survive from a start with parallel spins.", "The band gap is direct, at Γ."]}, "run_times": {"relaxation_and_ground_state": ["The learned potential PET-MAD, first guess at the structure, which DFT may not use (20 atoms): 13 s on 4 vCPUs (AMD EPYC).", "r²SCAN single point, 2 runs (20 atoms): 13 s (36 k-points) and 26 s (48 k-points, spin-polarised) on 4 vCPUs (Intel Xeon).", "r²SCAN single point (20 atoms, 168 k-points): 15 s on 16 vCPUs (Intel Xeon).", "r²SCAN relaxation (20 atoms, 48 k-points, 8 steps): 9 s on 16 vCPUs (AMD EPYC).", "r²SCAN single point with band energies (20 atoms, 48 k-points, bands at 95 k-points): 17 s on 16 vCPUs (Intel Xeon).", "r²SCAN single point with band energies (20 atoms, 48 k-points, bands at 5 k-points): 13 s on 4 vCPUs (Intel Xeon).", "r²SCAN+SOC single point with band energies (20 atoms, 36 k-points, bands at 12 k-points): 25 s on 16 vCPUs (Intel Xeon).", "Together these used 22 vCPU-minutes."]}}